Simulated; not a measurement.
{"formula": "TiRuGa", "space_group": "I4mm", "property": "magnetocrystalline anisotropy and orbital moments", "method": {"name": "r²SCAN with spin–orbit coupling, in the projected form, by second variation, summed by tetrahedra", "program": "dft", "known_error": "On 20 ferromagnetic metals in our tests, given their measured structures and orders, it had the measured easy direction for 16 and the anisotropy constant within a factor of two for 10, but another order can reverse its sign. r²SCAN has no unique form for spins that can tilt. On 60 random magnets with small cells, in the DFT code but with smearing, older PAW data and coarser k-meshes, the spin–orbit part in its multicollinear form, which we trust less, differed from the projected form's by a median of 21%, and had the other sign for 6. In the projected form, second variation came within 10% of self-consistent runs for 56 of the 58 of those that had both."}, "notes": ["In the calculated order, spins are opposed in all of the Ru–Ti pairs at 2.63 Å and in none at 2.97 Å. The real crystal's pattern can be another.", "The anisotropy is for 0 K, and includes the dipolar energy. We haven't tested the orbital moments against measurements.", "The remaining notes are on the crystal's structure and ground state.", "r²SCAN can give a metal moments that are too large, or that the real one lacks, and can choose the wrong order."], "caution": "The crystal's structure or ground state is in some doubt; see the notes after the results.", "structure": {"cell": {"a": 3.171, "c": 8.688}, "sites": [["Ti", "2a", 0, 0, 0], ["Ru", "2a", 0, 0, 0.3421], ["Ga", "2a", 0, 0, 0.6782]], "relaxed_in": "r²SCAN", "starting_structure": "a calculated one from the Alexandria database"}, "values": {"anisotropy_constant_MJ_per_m3": 0.73, "anisotropy_energy_meV_per_magnetic_atom": 0.1, "easy_axis": "c", "direction_is_clear_of_the_k_point_error": true, "orbital_moments_μB": {"spins along c": {"Ti": -0.018, "Ru": 0.017}, "spins along a": {"Ti": -0.007, "Ru": 0.012}}}, "ground_state": {"method": "r²SCAN", "program": "dft", "energy_above_hull_meV_per_atom": 75, "magnetic_order": "antiferromagnetic", "kind_of_order_is_decided_in_this_method": false}, "notes_on_the_results": {"notes": ["Spin–orbit coupling is added to the collinear state by second variation. In r²SCAN the spin moments within atomic spheres are Ti ±0.56, Ru ±0.43 μB. The magnetic atoms are taken to be those of Ti and Ru.", "The easy axis is c. Spins at right angles to it, along a, cost 0.100 meV per magnetic atom more, so K = 0.73 MJ/m³, to within about 0.02 from the k-points and how they are summed.", "In meV per magnetic atom, the energy along a less that along c is made of +0.099 from spin–orbit coupling in second variation with smearing, +0.003 from removing the smearing and −0.002 from the dipolar fields between the atoms (without a sample's shape). Half the change in each element's spin–orbit energy is Ti +0.009, Ru +0.085, Ga +0.003. That splits what two elements cause together equally between them, and would add up to the first part if second order were exact.", "Orbital moments are means over a site's atoms, projected on orthogonalised (Löwdin) atomic orbitals, in second variation, and positive where parallel to the atom's spin.", "The dipolar part is summed over the spin density of the run without spin–orbit coupling. It leaves out each atom's field on itself, taking an atom to be all the points that lie nearest to it.", "In its projected form, r²SCAN sees the spin density only along the direction that is being tested, so a tilt of the spins away from that direction has no exchange field.", "The finest k-mesh has 3,456 points. The directions' energies are summed on it by tetrahedra, which have no smearing but converge more slowly with the k-mesh. The density, the spin and orbital moments and the elements' shares have a Gaussian smearing of 0.1 eV. The PAW data and the cutoff, of 495 eV, are the defaults of the DFT code.", "The remaining notes are on the crystal's structure and ground state.", "The magnetic order is undecided, since the lowest states are too close to rank with confidence."]}, "run_times": {"this_property": ["r²SCAN single point (6 atoms, 432 k-points, spin-polarised): 26 s on 4 vCPUs (Intel Xeon).", "NumPy and SciPy, dipolar sum over the spin density: 4 s on 4 vCPUs (Intel Xeon).", "r²SCAN single point with force-theorem magnetic anisotropy, continued from the converged state (6 atoms, 432 k-points, 3,456-point k-mesh for the non-self-consistent bands, spin-polarised): 4.9 min on 4 vCPUs (Intel Xeon).", "Together these used 22 vCPU-minutes."]}}